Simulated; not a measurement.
{"formula": "La2Pt4ZnAl3", "space_group": "P-4m2", "property": "Bader charges", "method": {"name": "r²SCAN, with Bader's analysis of the density", "program": "our DFT code", "known_error": "In our tests on over 100 crystals, our DFT code's and VASP's mean charges of an element differed by 0.01 e in the median, and by about 0.3 e at most, in perchlorates, where our DFT code's match a calculation with all the electrons."}, "notes": ["Sites are numbered by element in the order of the structure's list, and are given only where an element's atoms differ by 0.05 e or more.", "A Bader charge is not an oxidation state: in a salt it's usually smaller, and in an alloy it also counts how the atoms share the space.", "Our own script averages the atoms' charges, and gives any maximum of the density on a bond between two like atoms of a non-metal or metalloid to those atoms.", "Electrons between the atoms, as in an electride, count as an atom's unless the density has a maximum there.", "The values leave out spin–orbit coupling."], "values": {"mean_charges_e": {"La": 1.65, "Pt": -2.25, "Zn": 0.29, "Al": 1.81}, "charges_of_unlike_sites_e": {"Pt1": -2.02, "Pt2": -2.03, "Pt3": -2.48, "Al1": 1.65, "Al2": 1.89}, "mean_basin_volumes_Å3": {"La": 21.2, "Pt": 29.2, "Zn": 13.8, "Al": 7.3}}, "structure": {"cell": {"a": 4.368, "c": 10.216}, "sites": [["La", "2g", 0, 0.5, 0.2508], ["Pt", "1a", 0, 0, 0], ["Pt", "1b", 0.5, 0.5, 0], ["Pt", "2g", 0, 0.5, 0.6335], ["Zn", "1c", 0.5, 0.5, 0.5], ["Al", "1d", 0, 0, 0.5], ["Al", "2g", 0, 0.5, 0.8782]], "relaxed_in": "r²SCAN", "starting_structure": "a calculated one from the Alexandria database"}, "ground_state": {"method": "r²SCAN", "program": "our DFT code", "energy_above_hull_meV_per_atom": 15, "magnetic_order": "none"}, "run_times": {"this_property": ["Our DFT code, r²SCAN single point with Bader charges (10 atoms, 432 k-points): 43 s on 4 vCPUs (AMD EPYC)."]}}